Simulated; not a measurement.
{"formula": "Ti2ZnAl", "space_group": "P4/mmm", "property": "a calculation that gave no result", "of": {"calculation": "magnetocrystalline anisotropy", "settings": {"functional": "r2SCAN", "self-consistent": false}}, "method": {"name": "magnetocrystalline anisotropy, for the crystal as relaxed in r²SCAN", "program": "dft"}, "notes": ["The remaining notes are on the crystal's structure and ground state.", "A non-collinear magnetic order, of which none was calculated, may be lower.", "r²SCAN can give a metal moments that are too large, or that the real one lacks, and can choose the wrong order."], "caution": "The crystal's structure or ground state is in some doubt; see the notes after the results.", "structure": {"cell": {"a": 2.804, "c": 8.048}, "sites": [["Ti", "2g", 0, 0, 0.2429], ["Zn", "1c", 0.5, 0.5, 0], ["Al", "1d", 0.5, 0.5, 0.5]], "relaxed_in": "r²SCAN", "starting_structure": "a calculated one from the Open Quantum Materials Database"}, "ground_state": {"method": "r²SCAN", "program": "dft", "energy_above_hull_meV_per_atom": 1, "magnetic_order": "ferromagnetic", "kind_of_order_is_decided_in_this_method": false}, "notes_on_the_results": {"notes": ["The anisotropy is not settled, since the spins' response to spin–orbit coupling could not be solved.", "The remaining notes are on the crystal's structure and ground state.", "The magnetic order is undecided, since the lowest states are too close to rank with confidence."]}, "run_times": {"this_calculation": ["r²SCAN single point with force-theorem magnetic anisotropy, stopped by an error (4 atoms, 845 k-points, spin-polarised): 30 s on 16 vCPUs (AMD EPYC)."]}}